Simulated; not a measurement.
{"formula": "Ba2RhO4", "space_group": "I4/mmm", "property": "band gap", "method": {"name": "HSE06, without phonons or spin–orbit coupling", "program": "dft", "known_error": "In our tests HSE06 and r²SCAN disagreed on which magnets are half-metals, as on Co₂MnSi and Co₂FeSi, and we have no test of one spin's gap against measurement."}, "notes": ["HSE06 exaggerates a metal's splitting of the spins, and can make a half-metal of one that really has no such gap, or no moments.", "The calculation keeps the crystal's symmetry, so it could miss a gap that needs orbitals or charges to order, or atoms to pair.", "Spin–orbit coupling, which is left out, can open a gap in a partly filled 4d or 5d shell.", "An atomic sphere holds only a third to three quarters of a 4d or 5d ion's spin.", "The remaining notes are on the crystal's structure and ground state.", "Without a U, r²SCAN can turn an insulating oxide or halide with moments into a metal.", "r²SCAN can give a metal moments that are too large, or that the real one lacks, and can choose the wrong order."], "caution": "The crystal's structure or ground state is in some doubt; see the notes after the results.", "structure": {"cell": {"a": 4.005, "c": 13.319}, "sites": [["Ba", "4e", 0, 0, 0.3556], ["Rh", "2a", 0, 0, 0], ["O", "4c", 0, 0.5, 0], ["O", "4e", 0, 0, 0.1538]], "relaxed_in": "r²SCAN", "starting_structure": "a calculated one, made by putting other elements into a structure from the Materials Project or the Crystallography Open Database and relaxing it with the learned potential PET-OMat"}, "values": {"band_gap_eV": 0.0, "sizes_of_the_largest_moments_within_atomic_spheres_μB": {"Rh": 0.49, "O": 0.15}}, "ground_state": {"method": "r²SCAN", "program": "dft", "energy_above_hull_meV_per_atom": 10, "band_gap_eV": 0.0, "magnetic_order": "ferromagnetic", "kind_of_order_is_decided_in_this_method": false}, "notes_on_the_results": {"notes": ["It is a half-metal in HSE06: the majority spin has a gap of 0.67 eV, with the Fermi level about 0.4 eV above the gap's lower edge.", "In r²SCAN it isn't a half-metal.", "The remaining notes are on the crystal's structure and ground state.", "The magnetic order is undecided, since the lowest states are too close to rank with confidence.", "The ground state leaves out spin–orbit coupling, which is strong on Rh, and can change or remove the moments, and with them the order and any gap."]}, "run_times": {"this_property": ["HSE06 single point with band energies, 2 runs (7 atoms, 147 k-points, bands at 5 k-points, spin-polarised): 2.0 to 2.7 min each on 16 vCPUs (AMD EPYC).", "PBEsol+U single point, 4 runs (7 atoms, 32 k-points, spin-polarised): 6 to 10 s each on 4 vCPUs (AMD EPYC), summing to 28 s.", "PBEsol+U search for the lowest filling of the orbitals (7 atoms, 32 k-points, spin-polarised, light settings): 27 s on 4 vCPUs (AMD EPYC).", "Together these used 78 vCPU-minutes."]}}